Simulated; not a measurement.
{"formula": "EuRhAl4Si2", "space_group": "P4/mmm", "property": "magnetic ground state among collinear orders", "method": {"name": "r²SCAN", "program": "dft", "known_error": "On compounds whose moments are Eu's in our tests, it told rightly whether a magnet has a net moment or is an antiferromagnet in 40 of 65, gave a net moment to 25 of the 51 antiferromagnets, and gave moments to all 6 that have no magnetic order. Its competing phases and elements may have used one too. Put on one zero, their energies agreed within 0.13 meV per atom in nine of ten, but about one magnetic run in fifty ended in another state."}, "notes": ["The moments are spins alone, and a site's is that within a sphere whose radius is about 0.4 of its atom's shortest bond.", "r²SCAN puts Eu's filled 4f levels too high, which narrows the gap of a compound of divalent Eu or closes it, and its volume can be 5% too small.", "r²SCAN can choose the wrong magnetic order in a metal."], "caution": "Some of these results are doubtful; see the notes after them.", "structure": {"cell": {"a": 4.172, "c": 8.226}, "sites": [["Eu", "1a", 0, 0, 0], ["Rh", "1b", 0, 0, 0.5], ["Al", "4i", 0, 0.5, 0.3321], ["Si", "2h", 0.5, 0.5, 0.1425]], "relaxed_in": "r²SCAN", "starting_structure": "a measured one from the Crystallography Open Database"}, "values": {"magnetic_order": "antiferromagnetic", "kind_of_order_is_decided_in_this_method": false, "net_moment_μB_per_formula_unit": 0.0, "site_moments_μB": {"Eu": [6.78, -6.78]}, "list_of_orders": [{"order": "the ground state's order (spins opposed in all of the Eu–Eu pairs at 4.17 Å and none at 8.24 Å)", "energy_meV_per_magnetic_atom": -3.4}, {"order": "spins opposed in none of the Eu–Eu pairs at 4.17 Å and all at 8.24 Å", "energy_meV_per_magnetic_atom": -2.5}, {"order": "spins opposed in all of the Eu–Eu pairs at 4.17 Å and all at 8.24 Å", "energy_meV_per_magnetic_atom": -1.9}, {"order": "spins opposed in half of the Eu–Eu pairs at 4.17 Å and none at 8.24 Å", "energy_meV_per_magnetic_atom": -0.7}, {"order": "parallel spins", "energy_meV_per_magnetic_atom": 0}]}, "measured": ["Measured: saturation moment per atom 0.875 μB (tetragonal ordered KCu4S3-type, single crystal, 1.8 K, isothermal magnetization)."], "ground_state": {"method": "r²SCAN", "program": "dft", "energy_above_hull_meV_per_atom": 0}, "notes_on_the_results": {"notes": ["By their coarse meshes of k-points, the list's energies can be several meV off.", "The magnetic order is undecided, since the lowest states are too close to rank with confidence. One of them has a net moment of 6.9 μB per formula unit, and the values are for another. Spins are opposed in all of the Eu–Eu pairs at 4.17 Å and in none at 5.90 Å. The spins form alternating (110) layers, 3.0 Å apart.", "This is the lowest state found from six collinear starts. The list's distances and energies, per Eu, are from rougher runs with fewer k-points, on the structure relaxed from parallel spins. With the two compared states relaxed and with the full k-points, this state lies 3.8 meV per Eu below parallel spins. The list leaves out further states, from +1.9 up."]}}